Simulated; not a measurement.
{"material": "Pd(111) on SrVO₃(110) (cubic perovskite structure)", "family": "metal films on metallic oxides", "design": {"metal": "Pd(111)", "substrate": "SrVO3(110)"}, "interface": "Pd(111) on SrVO₃(110) (cubic perovskite structure)", "metal_structure": "fcc", "model": "A clean film on a clean face, at 0 K. It is strained to a common cell with at least six of its atoms to a layer, and never to a smaller one or a multiple of that, even where the two lattices match, so it usually meets the face at many different sites. The work of adhesion is the work to part them, or twice the metal's surface energy if that is less. The contact angle follows from it by the Young–Dupré equation.", "method": "r²SCAN+rVV10 with PAW at 450 eV, in the DFT code. The learned potential PET-MAD searched for the face's reconstruction and the film's placing, and DFT relaxed the lowest that it found, with the ceramic's lower half held and the film's outer layers rigid. There is no dipole correction. Each material's crystal and surface energy, and an insulator's band edges, were calculated once beforehand, and aren't among this design's timed runs.", "check_against_measurements": {"summary": "No measurement of wetting was found for these crystals, so the values are unchecked. On insulating oxides and halides, the same method's changes were 0.73 J/m² off, against 0.84 for predicting none.", "properties": {}}, "warnings": ["This face is polar, so half of its outermost plane was moved to the slab's other side. A real one may be compensated otherwise."], "caution": "Some of these results are doubtful; see the notes after them.", "work_of_adhesion_J_per_m2": 1.31, "work_to_part_J_per_m2": 1.31, "work_to_part_before_sides_relax_J_per_m2": 1.5, "work_to_part_by_PET_MAD_J_per_m2": 0.92, "given_back_as_sides_relax_J_per_m2": {"film": 0.05, "ceramic": 0.13}, "contact_angle_degrees": 108, "metal_surface_energy_J_per_m2": 1.89, "ceramic_surface_energy_mean_of_both_faces_J_per_m2": 1.66, "first_layer_above_highest_ceramic_atom_angstrom": 1.81, "first_layer_to_nearest_ceramic_atom": {"Pd–O": {"least_angstrom": 2.03, "mean_angstrom": 2.62, "film_atoms": 12, "film_atoms_near_the_least": 4, "near_means_within_angstrom": 0.35}, "Pd–V": {"least_angstrom": 2.92, "mean_angstrom": 3.48, "film_atoms": 12, "film_atoms_near_the_least": 4, "near_means_within_angstrom": 0.35}, "Pd–Sr": {"least_angstrom": 3.06, "mean_angstrom": 3.44, "film_atoms": 12, "film_atoms_near_the_least": 6, "near_means_within_angstrom": 0.35}}, "in_the_top_angstrom_of_a_cell_of_the_bare_face": "1 O", "area_angstrom2": 82.5, "film_principal_strains": [0.068, -0.019], "angle_as_laid_between_film_shortest_in_plane_bond_and_face_shortest_repeat_degrees": 27.9, "k_mesh": [5, 2, 1], "crystals": ["SrVO₃ is indexed in Pm-3m, with a = 3.818 Å, as DFT relaxed it. It started from the Crystallography Open Database's entry 1512117, which PET-MAD relaxed first."], "structure_relaxed_by_PET_MAD": {"cell_angstrom": [[-5.399, 0.0, 0.0], [0.0, -15.271, 0.0], [0.0, 0.0, 29.894]], "elements": ["O", "O", "O", "O", "V", "V", "V", "V", "O", "O", "O", "O", "Sr", "Sr", "Sr", "Sr", "O", "O", "O", "O", "O", "O", "O", "O", "V", "V", "V", "V", "O", "O", "O", "O", "Sr", "Sr", "Sr", "Sr", "O", "O", "O", "O", "O", "O", "O", "O", "V", "V", "V", "V", "O", "O", "O", "O", "Sr", "Sr", "Sr", "Sr", "O", "O", "O", "O", "O", "O", "O", "O", "V", "V", "V", "V", "O", "O", "O", "O", "Sr", "Sr", "Sr", "Sr", "O", "O", "O", "O", "Pd", "Pd", "Pd", "Pd", "Pd", "Pd", "Pd", "Pd", "Pd", "Pd", "Pd", "Pd", "Pd", "Pd", "Pd", "Pd", "Pd", "Pd", "Pd", "Pd", "Pd", "Pd", "Pd", "Pd", "Pd", "Pd", "Pd", "Pd", "Pd", "Pd", "Pd", "Pd", "Pd", "Pd", "Pd", "Pd", "Pd", "Pd", "Pd", "Pd", "Pd", "Pd", "Pd", "Pd", "Pd", "Pd", "Pd", "Pd"], "positions_angstrom": [[-1.288, -9.543, 5.5], [-1.288, -5.726, 5.5], [-1.288, -1.908, 5.5], [-1.288, -13.361, 5.5], [-2.525, -9.536, 6.653], [-2.525, -5.718, 6.653], [-2.525, -1.9, 6.653], [-2.525, -13.354, 6.653], [-2.823, -11.455, 6.605], [-2.823, -7.637, 6.605], [-2.823, -3.819, 6.605], [-2.823, -0.001, 6.605], [-0.014, -11.45, 6.672], [-0.014, -7.632, 6.672], [-0.014, -3.814, 6.672], [-0.014, -15.267, 6.672], [-1.47, -9.545, 8.088], [-1.47, -5.727, 8.088], [-1.47, -1.909, 8.088], [-1.47, -13.362, 8.088], [-4.181, -9.544, 7.831], [-4.181, -5.727, 7.831], [-4.181, -1.909, 7.831], [-4.181, -13.362, 7.831], [-0.019, -9.545, 9.356], [-0.019, -5.728, 9.356], [-0.019, -1.91, 9.356], [-0.019, -13.363, 9.356], [-0.011, -11.453, 9.327], [-0.011, -7.635, 9.327], [-0.011, -3.817, 9.327], [-0.011, -15.271, 9.327], [-2.765, -11.453, 9.336], [-2.765, -7.636, 9.336], [-2.765, -3.818, 9.336], [-2.765, -15.271, 9.336], [-4.049, -9.545, 10.686], [-4.049, -5.727, 10.686], [-4.049, -1.909, 10.686], [-4.049, -13.362, 10.686], [-1.35, -9.545, 10.686], [-1.35, -5.727, 10.686], [-1.35, -1.909, 10.686], [-1.35, -13.362, 10.686], [-2.71, -9.539, 12.04], [-2.711, -5.731, 12.04], [-2.713, -1.905, 12.053], [-2.712, -13.365, 12.051], [-2.702, -11.454, 12.05], [-2.701, -7.635, 12.036], [-2.703, -3.818, 12.052], [-2.699, 0.001, 12.04], [-0.041, -11.463, 12.054], [-0.047, -7.637, 12.051], [-0.042, -3.808, 12.054], [-0.044, -0.0, 12.061], [-1.44, -9.535, 13.504], [-1.446, -5.739, 13.51], [-1.45, -1.9, 13.515], [-1.445, -13.369, 13.517], [-4.123, -9.531, 13.318], [-4.129, -5.742, 13.318], [-4.15, -1.897, 13.292], [-4.145, -13.372, 13.299], [-5.266, -9.545, 14.724], [-5.271, -5.72, 14.723], [-5.258, -1.909, 14.763], [-5.254, -13.354, 14.764], [-0.053, -11.45, 14.723], [-0.071, -7.641, 14.761], [-0.054, -3.817, 14.721], [-0.055, -0.001, 14.78], [-2.659, -11.447, 14.771], [-2.668, -7.638, 14.821], [-2.655, -3.823, 14.783], [-2.655, -15.268, 14.802], [-3.979, -9.552, 15.904], [-4.002, -5.724, 15.909], [-3.88, -1.923, 15.822], [-3.892, -13.344, 15.842], [-3.501, -17.704, 17.776], [-6.219, -17.701, 17.578], [-4.74, -20.262, 17.743], [-3.451, -22.803, 17.856], [-7.42, -20.306, 17.696], [-6.157, -22.835, 17.727], [-4.812, -25.376, 17.74], [-3.545, -27.928, 17.771], [-7.478, -25.367, 17.66], [-6.254, -27.972, 17.598], [-4.884, -15.187, 17.797], [-7.547, -15.186, 17.825], [-3.501, -16.124, 20.003], [-6.195, -16.178, 19.962], [-4.876, -18.696, 19.927], [-3.445, -21.196, 19.994], [-7.561, -18.663, 19.913], [-6.155, -21.227, 19.953], [-4.818, -23.78, 19.992], [-3.444, -26.33, 19.945], [-7.504, -23.785, 19.967], [-6.144, -26.311, 19.881], [-4.862, -28.854, 19.976], [-7.534, -28.827, 19.969], [-3.479, -14.518, 22.148], [-6.178, -14.518, 22.148], [-4.828, -17.063, 22.148], [-3.479, -19.609, 22.148], [-7.528, -17.063, 22.148], [-6.178, -19.609, 22.148], [-4.828, -22.154, 22.148], [-3.479, -24.699, 22.148], [-7.528, -22.154, 22.148], [-6.178, -24.699, 22.148], [-4.828, -27.244, 22.148], [-7.528, -27.244, 22.148], [-3.479, -17.912, 24.394], [-6.178, -17.912, 24.394], [-4.828, -20.457, 24.394], [-3.479, -23.002, 24.394], [-7.528, -20.457, 24.394], [-6.178, -23.002, 24.394], [-4.828, -25.548, 24.394], [-3.479, -28.093, 24.394], [-7.528, -25.548, 24.394], [-6.178, -28.093, 24.394], [-4.828, -15.367, 24.394], [-7.528, -15.367, 24.394]]}, "structure_relaxed_by_DFT": {"cell_angstrom": [[-5.399, 0.0, 0.0], [0.0, -15.271, 0.0], [0.0, 0.0, 29.894]], "elements": ["O", "O", "O", "O", "V", "V", "V", "V", "O", "O", "O", "O", "Sr", "Sr", "Sr", "Sr", "O", "O", "O", "O", "O", "O", "O", "O", "V", "V", "V", "V", "O", "O", "O", "O", "Sr", "Sr", "Sr", "Sr", "O", "O", "O", "O", "O", "O", "O", "O", "V", "V", "V", "V", "O", "O", "O", "O", "Sr", "Sr", "Sr", "Sr", "O", "O", "O", "O", "O", "O", "O", "O", "V", "V", "V", "V", "O", "O", "O", "O", "Sr", "Sr", "Sr", "Sr", "O", "O", "O", "O", "Pd", "Pd", "Pd", "Pd", "Pd", "Pd", "Pd", "Pd", "Pd", "Pd", "Pd", "Pd", "Pd", "Pd", "Pd", "Pd", "Pd", "Pd", "Pd", "Pd", "Pd", "Pd", "Pd", "Pd", "Pd", "Pd", "Pd", "Pd", "Pd", "Pd", "Pd", "Pd", "Pd", "Pd", "Pd", "Pd", "Pd", "Pd", "Pd", "Pd", "Pd", "Pd", "Pd", "Pd", "Pd", "Pd", "Pd", "Pd"], "positions_angstrom": [[-1.288, -9.543, 5.5], [-1.288, -5.726, 5.5], [-1.288, -1.908, 5.5], [-1.288, -13.361, 5.5], [-2.525, -9.536, 6.653], [-2.525, -5.718, 6.653], [-2.525, -1.9, 6.653], [-2.525, -13.354, 6.653], [-2.823, -11.455, 6.605], [-2.823, -7.637, 6.605], [-2.823, -3.819, 6.605], [-2.823, -0.001, 6.605], [-0.014, -11.45, 6.672], [-0.014, -7.632, 6.672], [-0.014, -3.814, 6.672], [-0.014, -15.267, 6.672], [-1.47, -9.545, 8.088], [-1.47, -5.727, 8.088], [-1.47, -1.909, 8.088], [-1.47, -13.362, 8.088], [-4.181, -9.544, 7.831], [-4.181, -5.727, 7.831], [-4.181, -1.909, 7.831], [-4.181, -13.362, 7.831], [-0.019, -9.545, 9.356], [-0.019, -5.728, 9.356], [-0.019, -1.91, 9.356], [-0.019, -13.363, 9.356], [-0.011, -11.453, 9.327], [-0.011, -7.635, 9.327], [-0.011, -3.817, 9.327], [-0.011, -15.271, 9.327], [-2.765, -11.453, 9.336], [-2.765, -7.636, 9.336], [-2.765, -3.818, 9.336], [-2.765, -15.271, 9.336], [-4.049, -9.545, 10.686], [-4.049, -5.727, 10.686], [-4.049, -1.909, 10.686], [-4.049, -13.362, 10.686], [-1.35, -9.545, 10.686], [-1.35, -5.727, 10.686], [-1.35, -1.909, 10.686], [-1.35, -13.362, 10.686], [-2.715, -9.539, 12.03], [-2.717, -5.732, 12.026], [-2.728, -1.904, 12.052], [-2.724, -13.365, 12.044], [-2.711, -11.452, 12.048], [-2.707, -7.636, 12.022], [-2.712, -3.819, 12.052], [-2.708, 0.001, 12.037], [-0.045, -11.465, 12.051], [-0.055, -7.638, 12.05], [-0.046, -3.8, 12.051], [-0.052, -0.001, 12.071], [-1.458, -9.528, 13.491], [-1.463, -5.746, 13.497], [-1.453, -1.895, 13.509], [-1.448, -13.372, 13.51], [-4.148, -9.517, 13.295], [-4.154, -5.757, 13.296], [-4.166, -1.894, 13.279], [-4.16, -13.374, 13.289], [-5.268, -9.549, 14.712], [-5.276, -5.716, 14.706], [-5.273, -1.912, 14.772], [-5.265, -13.354, 14.763], [-0.065, -11.43, 14.704], [-0.109, -7.644, 14.776], [-0.066, -3.832, 14.7], [-0.062, 0.001, 14.812], [-2.649, -11.442, 14.754], [-2.678, -7.635, 14.785], [-2.654, -3.83, 14.759], [-2.655, -15.266, 14.782], [-3.944, -9.544, 15.853], [-3.984, -5.729, 15.865], [-3.831, -1.941, 15.757], [-3.865, -13.323, 15.795], [-3.512, -17.666, 17.71], [-6.22, -17.654, 17.496], [-4.731, -20.21, 17.67], [-3.44, -22.768, 17.804], [-7.409, -20.246, 17.687], [-6.148, -22.79, 17.666], [-4.808, -25.352, 17.669], [-3.546, -27.892, 17.705], [-7.468, -25.35, 17.652], [-6.253, -27.95, 17.523], [-4.896, -15.154, 17.719], [-7.561, -15.153, 17.8], [-3.501, -16.134, 19.931], [-6.184, -16.172, 19.897], [-4.866, -18.694, 19.854], [-3.438, -21.185, 19.922], [-7.55, -18.641, 19.85], [-6.138, -21.225, 19.89], [-4.814, -23.79, 19.914], [-3.442, -26.329, 19.874], [-7.5, -23.78, 19.902], [-6.133, -26.314, 19.821], [-4.85, -28.858, 19.9], [-7.527, -28.81, 19.904], [-3.473, -14.547, 22.065], [-6.173, -14.547, 22.065], [-4.823, -17.092, 22.065], [-3.473, -19.637, 22.065], [-7.523, -17.092, 22.065], [-6.173, -19.637, 22.065], [-4.823, -22.182, 22.065], [-3.473, -24.728, 22.065], [-7.523, -22.182, 22.065], [-6.173, -24.728, 22.065], [-4.823, -27.273, 22.065], [-7.523, -27.273, 22.065], [-3.473, -17.94, 24.312], [-6.173, -17.94, 24.312], [-4.823, -20.486, 24.312], [-3.473, -23.031, 24.312], [-7.523, -20.486, 24.312], [-6.173, -23.031, 24.312], [-4.823, -25.576, 24.312], [-3.473, -28.121, 24.312], [-7.523, -25.576, 24.312], [-6.173, -28.121, 24.312], [-4.823, -15.395, 24.312], [-7.523, -15.395, 24.312]]}, "notes_on_the_results": {"known_limit": "There is no Hubbard U, and no spin unless the metal is a magnet, so the oxide's metal ions at the cut face may be poorly described. "}, "run_times": ["search of a film's placings with PET-MAD (128 atoms): 150 s on 16 vCPUs (AMD EPYC).", "r²SCAN+rVV10 relaxation of a slab, 5 runs (48 to 128 atoms): 62 to 628 s each on 16 vCPUs (AMD EPYC, Intel Xeon)."]}